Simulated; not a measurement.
{"formula": "CsMgPuSe3", "space_group": "Cmcm", "property": "magnetic ordering temperature, exchange couplings and magnons", "method": {"name": "r²SCAN+rVV10 fit to collinear orders' energies, with a classical Monte Carlo", "program": "The DFT code and UppASD 6.0.2", "known_error": "Our tests had too few crystals with such spins to give its error."}, "notes": ["The couplings are from the energies of collinear orders, with the relaxed crystal held. 12 runs were made, in cells of up to 24 atoms. The k-meshes have 12 to 24 points.", "The Curie–Weiss temperature is much rougher than an ordering temperature, and can have the wrong sign where couplings compete.", "With the same couplings, quantum spins S would have mean-field and Curie–Weiss temperatures (S + 1)/S times as large as these classical ones.", "The remaining notes are on the crystal's structure and ground state.", "A partly filled 5f shell has several states in r²SCAN, and a calculation can end in one that is up to 0.1 eV per atom above the lowest, with another gap and another ranking of the magnetic orders.", "r²SCAN puts the filled 5f levels of plutonium too high and the empty ones too low, so the real gap may be much wider than r²SCAN's.", "With spin–orbit coupling a gap in r²SCAN+rVV10 is usually too narrow, so it needn't be nearer the real one than the gap without.", "r²SCAN+rVV10 can choose the wrong magnetic order, or give one to a crystal that really has none."], "caution": "Some of these results are doubtful; see the notes after them.", "values": {"neel_temperature_K": null}, "structure": {"cell": {"a": 4.359, "b": 15.621, "c": 11.316}, "sites": [["Cs", "4c", 0, 0.2593, 0.25], ["Mg", "4c", 0, 0.5377, 0.25], ["Pu", "4a", 0, 0, 0], ["Se", "4c", 0, 0.9456, 0.25], ["Se", "8f", 0, 0.3806, 0.5566]], "relaxed_in": "r²SCAN+rVV10", "starting_structure": "a calculated one from the Alexandria database"}, "ground_state": {"method": "r²SCAN+rVV10", "program": "dft", "energy_above_hull_meV_per_atom": 13, "magnetic_order": "antiferromagnetic"}, "notes_on_the_results": {"notes": ["The fit is too poor for any of the figures below to be given as a value. Such a misfit comes from couplings of more than two spins, from orbitals that are filled differently in different orders, or from longer couplings than could be fitted.", "They are fitted to E = −Σ J e·e over pairs of unit vectors, so a positive J favours parallel spins. There are 4 couplings, out to 8.1 Å, which take in those of longer bonds. Of the couplings, 3 are too small to tell from none, and taken as none. The model lacks a coupling between spins two steps apart along a row of neighbours, at 8.7 Å, which no order in a merely doubled cell can show. The fit misses the energies by 1.5 meV per spin, where those energies span 9.4 meV per spin. The spins are Pu 5.0 μB, by the orders' net moments. Spin–orbit coupling is left out, and the functional describes the f moments of Pu badly, so what follows may be far from the truth.", "The chief couplings in meV, each with the first atom's number of such neighbours and how their spins lie: Pu–Pu −2.76 (2 at 4.36 Å, opposed).", "All of one atom's couplings add up to: Pu +5.52 meV. In such a sum each counts as positive where it favours this order. In the model, parallel spins lie 5.5 meV per spin above this order, with the structure held.", "In the model this order is stable against every small turn, so no spiral, canting or other order lies lower.", "In a classical Monte Carlo (UppASD) it orders at 0.56 K, against 21 K in mean field. Its couplings of over a twentieth of the strongest join the spins only into chains. The Monte Carlo's figure then rests on what little holds the order together, and on the shape of the sample that was simulated, so it isn't given as a value. Whether and where the real crystal orders would also depend on quantum fluctuations and on the anisotropy, which is left out. The Curie–Weiss temperature is −21 K for these classical spins.", "Magnons, by UppASD's linear spin-wave theory without anisotropy: their band is 2.2 meV wide, and long waves travel at 1.5 km/s in the fastest direction. The long waves' speed in the slowest direction couldn't be settled.", "The remaining notes are on the crystal's structure and ground state.", "The ground state's moments on plutonium are the spins alone, without the orbital moments that spin–orbit coupling brings. The real moments on plutonium, and their order, may be quite different, or they may vanish.", "The ground state's band edges weren't searched for again with spin–orbit coupling, so its gap with that may be too wide."]}, "run_times": {"this_property": ["r²SCAN+rVV10 single point, 7 runs (24 atoms, spin-polarised): from 80 s (12 k-points) to 6.5 min (15 k-points) on 16 vCPUs (Intel Xeon), summing to 20 min.", "r²SCAN+rVV10 single point, 5 runs (spin-polarised): from 3.1 min (12 atoms, 24 k-points) to 7.8 min (24 atoms, 12 k-points) on 4 vCPUs (Intel Xeon), summing to 27 min.", "UppASD, classical Heisenberg Monte Carlo temperature scan with the model's ground state and spin waves (4 spins and 4 couplings per cell, supercells of some thousands of spins): 22 s on 16 vCPUs (AMD EPYC).", "Together these used 7.1 vCPU-hours."]}}